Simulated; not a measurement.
{"reaction": "ZnEt2 → ZnEt + Et", "what": "Loss of Et from diethylzinc (DEZ) as a radical, in the gas", "ligands": {"Et": "ethyl"}, "about": "Each species is calculated as one uncharged molecule in vacuum, in its lowest form found, whatever its form in a real solid, liquid or vapour. Molecules are chosen to fill series, and some have never been made.", "series": ["Loss of Et from MEt2 as a radical, in the gas", "Loss of X from ZnEtX as a radical, in the gas", "Loss of X from ZnX2 as a radical, in the gas", "Loss of Et from ZnEtZ as a radical, in the gas"], "method": {"program": "The DFT code, in Gaussian basis sets, with all electrons and scalar relativity (X2C).", "structures": "Shapes, conformers and spins were searched with the learned potential OrbMol-v2. The lowest few of each spin were then relaxed in PBE0-D3(BJ), which also gave the harmonic vibrations. That used x2c-TZVPPall on C and H, and the energies' basis on other atoms.", "energies": "Single points on those structures, each with a search for lower electronic states, in x2c-TZVPPall (quadruple zeta from K on) with added diffuse functions, and with no counterpoise correction. Open shells are unrestricted, and so is a singlet where that lowers it. Each species has the spin that is lowest in ωB97M-V, which is the main method. ωB97M(2) is a double hybrid.", "CCSD(T)": "On restricted Hartree–Fock orbitals, in x2c-TZVPPall, plus MP2's change on going to x2c-QZVPPall with added diffuse functions. Hf to Hg instead have cc-pwCVTZ-PP and cc-pwCVQZ-PP, with core potentials. The valence is correlated, with any shells just under it, and the rest is frozen. It isn't extrapolated to a complete basis.", "thermal_terms": "An ideal gas at 1 bar, of rigid rotors with PBE0-D3(BJ)'s unscaled harmonic vibrations. The entropy of modes under about 100 cm⁻¹ is damped by Grimme's formula. Only one conformer counts, so entropies and free energies of floppy molecules are rough. All the methods share these terms, and the spin–orbit shift.", "charges_and_bond_orders": "Intrinsic charges and spin populations come from the DFT code's own form of intrinsic atomic orbitals, and bond orders are Wiberg–Mayer indices in similar orbitals.", "spin_orbit_coupling": "Only degenerate radicals' first-order lowering is counted, from their PBE0 orbitals, or for a free atom from the DFT code's built-in PBE atom."}, "check_against_measurements": "Bonds like this one missed the check: ωB97M-V puts the first bonds of ZnEt2, CdMe2 and HgMe2 15 to 26% over their measured values, and CCSD(T) is high too. On 36 measured main-group bond enthalpies (nearly all to H, halogens or alkyls, and none of them to Ga or In), ωB97M-V is off by a mean of 10 kJ/mol (3.1%), and passes the marks that were set beforehand.", "check_of_the_search": "Of 139 random reactions that were searched again, with 2.5 times the effort and other random starts, 0 of 263 species and 2 of 32 saddles came out over 4 kJ/mol lower. The largest fall in a barrier was 41 kJ/mol (13%). The reaction enthalpies moved by a mean of 0.1 kJ/mol (0.04%). That leaves out 1 whose repeat hadn't ended.", "doubts": ["Some of these results are doubtful; see the notes after them."], "products_less_reactants": {"enthalpy_at_298_K_kJ_per_mol": {"ωB97M-V": 275.3, "PBE0-D3(BJ)": 260.3, "r²SCAN-D4": 250.3, "ωB97M(2)": 283.2, "CCSD(T)": 290.4}, "agreement": "The 5 values agree on its sign. They span 40 kJ/mol, or 15% of ωB97M-V's.", "its_parts_kJ_per_mol": {"ωB97M-V electronic energy": 288.2, "spin–orbit shift": 0.0, "PBE0-D3(BJ) zero-point energy": -15.9, "heating to 298 K": 3.0}, "PBE0-D3(BJ)_entropy_at_298_K_J_per_mol_K": 178, "ωB97M-V_Gibbs_energy_at_1_bar_kJ_per_mol": {"298 K": 222, "500 K": 184, "700 K": 147}, "D3(BJ)_dispersion's_part_of_PBE0's_value_kJ_per_mol": 5.9}, "the_broken_bond_in_PBE0-D3(BJ)": {"ligand": "Et", "distances_Å": {"Zn–C": 1.941}, "bond_order": 0.54, "relaxed_force_constant_N_per_m": 216, "ligand's_intrinsic_charge_e": -0.57, "ligand's_Bader_charge_e": -0.4, "electronic_energy_to_part_the_unrelaxed_fragments_kJ_per_mol": 316, "their_relaxation_afterwards_kJ_per_mol": {"the rest": -5, "the ligand": -38}}, "ceilings_on_the_rate": {"method": "A rough ceiling, as no path was searched: the equilibrium constant, times the rate at which the two products would rejoin if every collision of hard spheres 5 Å across did so, and at most kT/h. A barrier to rejoining, a change of spin or the need to line up makes the real rate lower, perhaps by powers of ten. It's the forward rate alone, in the high-pressure limit, so a small molecule at a reactor's pressure can be far slower, and a surface far faster. The rates aren't checked against measurements, and an error of 10 kJ/mol changes one 8-fold at 300 °C. The methods share their entropies, whose error can be tenfold too, and isn't in the spread.", "200 °C": {"log10_of_the_rate_per_s": {"ωB97M-V": -11.0, "PBE0-D3(BJ)": -9.3, "r²SCAN-D4": -8.2, "ωB97M(2)": -11.9, "CCSD(T)": -12.7}, "spread_across_methods_in_powers_of_ten": 4.4, "in_ωB97M-V": {"set_by": "the products' parting", "ΔH_kJ_per_mol": 275, "log10_of_the_prefactor_of_exp(−ΔH/RT)_per_s": 19.3}}, "300 °C": {"log10_of_the_rate_per_s": {"ωB97M-V": -5.7, "PBE0-D3(BJ)": -4.3, "r²SCAN-D4": -3.4, "ωB97M(2)": -6.4, "CCSD(T)": -7.0}, "spread_across_methods_in_powers_of_ten": 3.7, "in_ωB97M-V": {"set_by": "the products' parting", "ΔH_kJ_per_mol": 274, "log10_of_the_prefactor_of_exp(−ΔH/RT)_per_s": 19.3}}, "400 °C": {"log10_of_the_rate_per_s": {"ωB97M-V": -1.9, "PBE0-D3(BJ)": -0.8, "r²SCAN-D4": 0.0, "ωB97M(2)": -2.6, "CCSD(T)": -3.1}, "spread_across_methods_in_powers_of_ten": 3.1, "in_ωB97M-V": {"set_by": "the products' parting", "ΔH_kJ_per_mol": 273, "log10_of_the_prefactor_of_exp(−ΔH/RT)_per_s": 19.3}}}, "species": [{"species": "ZnEt2", "name": "diethylzinc (DEZ)", "formula": "C4H10Zn", "spin": "singlet", "starts_relaxed": {"by the learned potential": 32, "by DFT, until clearly higher": 2}, "in_PBE0-D3(BJ)": {"bonds_to_the_centre": [{"ligand": "Et", "count": 2, "distances_Å": {"Zn–C": 1.941}, "bond_order": 0.54, "relaxed_force_constant_N_per_m": 216, "ligand's_intrinsic_charge_e": -0.57}], "angles_degrees": {"C–Zn–C": [179]}, "centre's_charge_e": {"intrinsic": 1.14, "Bader": 0.8}, "dipole_moment_D": 0.19, "highest_filled_level_eV": -6.54, "orbital_gap_eV": 6.18, "zero_point_energy_kJ_per_mol": 337.9, "entropy_at_298_K_J_per_mol_K": 377, "strongest_harmonic_infrared_bands_[cm⁻¹,km/mol]": [[576, 42], [637, 30], [3025, 164], [3084, 71], [3103, 85]], "atoms_Å": "Zn 0.000 0.000 0.000; C -0.057 -0.096 -2.931; C 0.087 0.854 -1.741; H -0.003 0.433 -3.888; H 0.727 -0.857 -2.943; H -1.013 -0.626 -2.916; H -0.689 1.626 -1.784; H 1.038 1.394 -1.808; C -1.222 -1.904 1.866; C -0.102 -0.873 1.731; H -1.123 -2.713 1.138; H -1.236 -2.369 2.857; H -2.208 -1.458 1.711; H -0.213 -0.099 2.498; H 0.866 -1.345 1.932"}}, {"species": "ZnEt", "name": "ethylzinc", "formula": "C2H5Zn", "spin": "doublet", "⟨S²⟩_in_ωB97M-V": 0.758, "starts_relaxed": {"by the learned potential": 16, "by DFT, until clearly higher": 3}, "in_PBE0-D3(BJ)": {"bonds_to_the_centre": [{"ligand": "Et", "count": 1, "distances_Å": {"Zn–C": 2.043}, "bond_order": 0.61, "relaxed_force_constant_N_per_m": 106, "ligand's_intrinsic_charge_e": -0.51}], "centre's_charge_e": {"intrinsic": 0.51, "Bader": 0.28}, "centre's_intrinsic_spin_population": 0.51, "dipole_moment_D": 0.6, "highest_filled_level_eV": -4.97, "orbital_gap_eV": 2.91, "zero_point_energy_kJ_per_mol": 166.1, "entropy_at_298_K_J_per_mol_K": 299, "strongest_harmonic_infrared_bands_[cm⁻¹,km/mol]": [[1121, 61], [3022, 44], [3054, 15], [3084, 23], [3122, 36]], "atoms_Å": "Zn 0.000 0.000 0.000; C 0.828 0.681 -2.788; C 0.671 1.310 -1.417; H -0.117 0.287 -3.168; H 1.544 -0.143 -2.782; H 1.187 1.411 -3.523; H -0.056 2.125 -1.411; H 1.616 1.690 -1.021"}}, {"species": "Et", "name": "ethyl radical", "formula": "C2H5", "smiles": "[CH2]C", "spin": "doublet", "⟨S²⟩_in_ωB97M-V": 0.753}], "notes_on_the_results": {"doubts": ["ωB97M-V is 26% from this reaction's measured enthalpy, which is 219 kJ/mol by the data of Luo, Bond Dissociation Energies, CRC Handbook of Chemistry and Physics (2010), Tables 2 to 4. Either may be at fault."]}, "run_times": ["search over shapes, conformers and spins, with the learned potential OrbMol-v2, 3 runs (7 to 15 atoms): 14 to 54 s each on 4 vCPUs (AMD EPYC, Intel Xeon).", "PBE0-D3(BJ) relaxations and vibrations, in the DFT code, 3 runs (7 to 15 atoms): 20 to 100 s each on 4 vCPUs (AMD EPYC).", "single points in four functionals, with PBE0's charges and bond orders, in the DFT code, 3 runs (7 to 15 atoms): 19 to 84 s each on 4 vCPUs (AMD EPYC).", "CCSD(T) in a triple-zeta basis, and MP2 in a quadruple-zeta one, in the DFT code (15 atoms): 62 s on 16 vCPUs (AMD EPYC).", "CCSD(T) in a triple-zeta basis, and MP2 in a quadruple-zeta one, in the DFT code (8 atoms): 65 s on 8 vCPUs (AMD EPYC).", "CCSD(T) in a triple-zeta basis, and MP2 in a quadruple-zeta one, in the DFT code (7 atoms): 9 s on 4 vCPUs (AMD EPYC).", "PBE0-D3(BJ) single points of the two unrelaxed fragments, in the DFT code (8 atoms): 4 s on 4 vCPUs (AMD EPYC)."]}